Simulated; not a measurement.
{"formula": "Sc2AgSn4", "space_group": "I4/mmm", "property": "orbital make-up of the electronic states", "method": {"name": "r²SCAN, with Löwdin's projections of the states", "program": "our DFT code", "known_error": "In our tests on 61 crystals, our DFT code and VASP agreed within 0.05 eV on a centre and 1 point on a share nine times in ten, but another choice of orbitals often changes a share by 10 to 60% of itself, and typically moves a centre by 0.1 eV, or by 0.3 for an early metal's d and 0.7 for a metal's p."}, "notes": ["Our DFT code projects the states on free atoms' orbitals, made orthogonal by Löwdin's method, and our own script averages over energy, so counts and shares are approximate.", "A shell's centre is the mean energy of the middle 80% of its filled states, over all its element's atoms, and its marks are the means around their 10% and 90% points. Its count includes its share of the bonds, so a formally empty shell has one too.", "Energies are from the Fermi level, and states are counted down to −12 eV, or −17 for Sc 3d, Sn 5s and Sn 5p. A shell may have gaps between its marks, so its centre is a mean and needn't be a level. Weight in a distant band can pull a mark far out, and the centre too.", "Densities of states are of both spins, and are converged to about 5%, except beside narrow peaks and in dips. Those at the Fermi level are averaged over about 0.1 eV, so beside a steep edge they take in its tail.", "The rest of the states lies in shells that aren't named, such as most elements' outer s, or in no orbital, as between the atoms. Most metals' empty p shells aren't projected on, so their neighbours' counts and shares take in part of that weight.", "The d shell of Sc is wide enough to take in part of the neighbours' states, so its weight in the filled states and at the Fermi level can be too high.", "These states are calculated without spin–orbit coupling, which would split Sn 5p.", "The remaining notes are on the crystal's structure and ground state.", "r²SCAN puts grey tin, the reference for Sn, about 0.1 eV per atom too far below white tin, the metal (against the real difference in Mehl et al., arXiv:2010.07168). So a metal's formation energy can be about 0.1 eV too high for each Sn atom, as our fit to measured intermetallics also finds, with a wide scatter. That changes its energy above the hull only where elemental Sn is a competing phase."], "structure": {"cell": {"a": 6.256, "c": 8.556}, "sites": [["Sc", "4c", 0, 0.5, 0], ["Ag", "2a", 0, 0, 0], ["Sn", "8f", 0.25, 0.25, 0.25]], "relaxed_in": "r²SCAN", "starting_structure": "a calculated one from the Alexandria database"}, "values": {"filled_shells": {"Sc 3d": {"electrons_per_atom": 1.9, "centre_eV": -1.96, "lower_mark_eV": -6.1, "upper_mark_eV": -0.4}, "Ag 4d": {"electrons_per_atom": 9.8, "centre_eV": -5.31, "lower_mark_eV": -6.0, "upper_mark_eV": -4.1}, "Sn 5s": {"electrons_per_atom": 1.5, "centre_eV": -7.55, "lower_mark_eV": -10.0, "upper_mark_eV": -2.9}, "Sn 5p": {"electrons_per_atom": 2.9, "centre_eV": -3.09, "lower_mark_eV": -7.3, "upper_mark_eV": -0.9}}, "states_at_the_fermi_level_per_eV_per_atom": 0.44, "mean_states_per_eV_per_atom_in_ranges_from_the_fermi_level": {"−1.5 to 0 eV": 0.46, "−0.3 to 0 eV": 0.4, "0 to 0.3 eV": 0.47, "0 to 1.5 eV": 0.63}, "shares_at_the_fermi_level_percent": {"Sn 5p": 42, "Sc 3d": 38, "Sn 5s": 10, "Ag 4d": 2, "the rest": 8}, "states_at_the_fermi_level_per_eV_per_atom_of_its_element": {"Sc 3d": 0.58, "Ag 4d": 0.049, "Sn 5s": 0.079, "Sn 5p": 0.32}}, "ground_state": {"method": "r²SCAN", "program": "our DFT code", "energy_above_hull_meV_per_atom": 83, "magnetic_order": "none"}, "notes_on_the_results": {"notes": ["Within 1.5 eV of the Fermi level the density of states, per eV and atom and averaged over about 0.1 eV, is highest (1.05) at the upper end of that range. Within 1.5 eV of the Fermi level it is lowest (0.33) at −0.35 eV."]}, "run_times": {"this_property": ["Our DFT code, r²SCAN single point with density of states (7 atoms, 8×8×8 k-mesh, 15×15×15 k-mesh for the density of states): 11 s on 16 vCPUs (AMD EPYC)."]}}